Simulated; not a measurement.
{"subject": "Segregation of F as an interstitial to the Σ3 (111)[1-10] symmetric tilt boundary of NiAl (CsCl type)", "series": ["Guests as interstitials at the Σ3 (111)[1-10] symmetric tilt boundary of NiAl (CsCl type), in which the guest changes", "F as an interstitial at the grain boundaries of NiAl (CsCl type), in which the boundary changes"], "method": "Plane-wave PAW r²SCAN, at a cutoff of 570 eV, with no spin–orbit coupling, zero-point energy or entropy. The periodic cell has 128 sites and one guest for every 0.57 nm² of the boundary, 8.1 Å from its images. Its size is fixed, and its second boundary, whose atoms are held, is 13.6 Å away. The learned potential PET-MAD proposed forms at the boundary from 49 starts. r²SCAN relaxed 9 of those forms, mostly the likeliest to be lowest. The perfect crystal, in a cell of 128 sites, was searched likewise. The potential also started the guest on the host's sites, with that atom pushed into a hole or onto the face, and in further holes. Forms that DFT found lower from those are included. Throughout, the perfect crystal included, the guest is an added atom. It may prefer another sort of site, which isn't compared here. A guest beside a vacancy wasn't tried, and a large one may lie lower there. Relaxations ran to 0.015 eV/Å, looser than the program's default, on 6 k-points with a Gaussian smearing of 0.25 eV. Each energy is a single point on 35 k-points, at a smearing of 0.15 eV, with a search for lower electronic states, extrapolated to no smearing. In those the program solves a few k-points and interpolates to the rest, which isn't its default, and the search's trials take a coarser mesh. The other cells' meshes are about as dense. The other methods are such single points on r²SCAN's lowest structures, scaled to their own volume of NiAl: PBEsol (510 eV, lengths × 0.9993) and RPBE (510 eV, lengths × 1.0186). Neighbours are an element's atoms up to 1.25 times as far as its nearest. A Bader charge is left out where the program warned that the basins are ill-defined. A segregation energy is a form's energy less that of the guest's lowest form in the perfect crystal, so a negative one means that the boundary binds it. Whether the guest would dissolve or precipitate isn't tested.", "known_errors": "In our tests on 6 cases in conducting compounds, twice the area moved the lowest segregation energy by 0.03 eV on average (3% of the mean size, and at most 0.05 eV), and the change in the work of separation by 0.02 eV on average (2% of the mean size, and at most 0.03 eV). Harder searches on other potentials found a form over 0.05 eV lower, in the bulk or at the boundary, in 1 of 20 random cases, and on the faces in 1 of 20. The wider cells were of NiAl, RuAl and TiN, the searches were in those, ZrN and TaN, and neither had a silicide or an antisite. An added guest in a conducting compound has many forms. ", "lab_check": "Too few measurements could be compared to pass or fail our segregation energies in conducting compounds. Against the only one, a loosely measured free energy in NiAl, r²SCAN bound the guest too strongly, by 438% of the measured size.", "clean_boundary": {"method": "r²SCAN", "crystal": "CsCl type", "sigma": 3, "disorientation_deg": 60.0, "energy_J_m2": 0.834, "excess_volume_A": 0.34, "work_of_separation_J_m2": 3.69, "roomiest_hole_radius_A": 1.94, "roomiest_hole_radius_in_the_bulk_A": 1.6, "repeat_in_coincidence_cells": 1, "found_by": "A search of 665 trials on interatomic potentials, ranked by the learned PET-MAD, varied the grains' slide, the boundary's number of atoms and its repeat, at the crystal's composition. r²SCAN relaxed the lowest candidates, and this is the lowest of those that ended soundly, or the simplest that ties with it."}, "in_the_perfect_crystal": [{"form": "interstitial", "r²SCAN": {"nearest_site_of_the_clean_cell_A": 1.5, "guest_to_neighbours_A": {"Al": [1.78, 1.78], "Ni": [2.1, 2.11, 2.59, 2.6]}, "guest_Voronoi_volume_A3": 9.3, "largest_move_of_the_host_A": 0.37}}], "at_the_boundary": [{"form": "near a site of Ni, whose atom it has pushed into a hole, 0.5 Å from the plane", "such_places_per_nm2": 14.08, "r²SCAN": {"site_without_the_guest": {"neighbours": "7 Al at a mean 2.49 Å and 4 Ni at a mean 2.63 Å", "Voronoi_volume_A3": 11.8}, "guest_to_the_pushed_atom_A": 3.54, "guest_off_that_site_A": 1.27, "guest_to_neighbours_A": {"Al": [1.89, 1.92], "Ni": [2.17]}, "guest_Voronoi_volume_A3": 13.3, "largest_move_of_the_host_but_for_the_pushed_atom_A": 0.48, "segregation_energy_eV": -1.61}}, {"form": "interstitial, on the plane", "such_places_per_nm2": 21.12, "r²SCAN": {"nearest_site_of_the_clean_cell_A": 1.83, "guest_to_neighbours_A": {"Al": [1.94, 1.94, 2.0], "Ni": [2.56, 2.56, 2.56, 2.56, 3.11, 3.11, 3.16, 3.16]}, "guest_Voronoi_volume_A3": 10.1, "largest_move_of_the_host_A": 0.17, "guest_Bader_charge_e": -1.06, "segregation_energy_eV": -1.43}}, {"form": "interstitial, on the plane", "such_places_per_nm2": 7.04, "r²SCAN": {"nearest_site_of_the_clean_cell_A": 1.76, "guest_to_neighbours_A": {"Al": [1.87, 1.87]}, "guest_Voronoi_volume_A3": 10.2, "largest_move_of_the_host_A": 0.16, "guest_Bader_charge_e": -1.05, "segregation_energy_eV": -1.41}}, {"form": "interstitial, 2.8 Å from the plane", "such_places_per_nm2": 42.24, "r²SCAN": {"nearest_site_of_the_clean_cell_A": 1.35, "guest_to_neighbours_A": {"Al": [1.84, 1.88], "Ni": [2.06, 2.28, 2.29, 2.5]}, "guest_Voronoi_volume_A3": 9.5, "largest_move_of_the_host_A": 0.62, "segregation_energy_eV": -0.28}}, {"form": "interstitial, 3.8 Å from the plane", "such_places_per_nm2": 84.48, "r²SCAN": {"nearest_site_of_the_clean_cell_A": 1.55, "guest_to_neighbours_A": {"Al": [1.82, 1.82], "Ni": [2.02, 2.03]}, "guest_Voronoi_volume_A3": 9.2, "largest_move_of_the_host_A": 0.47, "guest_Bader_charge_e": -1.01, "segregation_energy_eV": -0.22}}], "lowest_form": {"segregation_energy_eV": {"r²SCAN": -1.61, "PBEsol": -1.5, "RPBE": -1.5}, "agreement": "The methods agree on the sign. In r²SCAN, PBEsol and RPBE the boundary binds the guest. They span 0.11 eV, or 7% of the largest."}, "cohesion": {"method": "The cell is parted at the weakest cut that was found for the clean boundary (others may be as weak) by 13 Å of vacuum, with a dipole correction, and relaxed. The change in the work of separation is the guest's energy on the faces less that in its lowest form at the boundary (Rice and Wang's measure), so a positive one strengthens it and a negative one embrittles it. This is ideal brittle parting, with no plasticity, and it matters only as far as the guest gathers there. r²SCAN relaxed 3 of the potential's forms on the faces.", "lab_check": "Too few measurements could be compared to pass or fail our changes to cohesion in conducting compounds. r²SCAN had the right sign for 0 of 2 guests that mechanical tests find to strengthen NiAl's boundaries, or for 2 of 2 with the guest left where the cut finds it. No other compound was checked.", "doubts": ["Some of these results are doubtful; see the notes after them."], "with_the_guest_in_its_lowest_form_on_or_just_under_either_face": {"form": "added, 1.3 Å beyond the outermost plane of a face", "r²SCAN": {"guest_to_neighbours_A": {"Al": [1.65]}, "largest_move_of_the_host_A": 0.15, "guest_Bader_charge_e": -0.9, "change_in_work_function_eV": 0.88, "segregation_energy_eV": -4.73}, "change_in_work_of_separation_eV_per_guest": {"r²SCAN": -3.12, "PBEsol": -3.07, "RPBE": -3.11}, "at_this_coverage": {"r²SCAN": {"J_m2": -0.88, "percent_of_the_clean_work": -23.8}}, "agreement": "The methods agree on the sign. In r²SCAN, PBEsol and RPBE it lowers the work of separation of the boundary. They span 0.05 eV, or 2% of the largest."}, "with_the_guest_left_where_that_cut_finds_it": "the same form", "notes_on_the_results": {"doubts": ["Relaxed again without the guest, the host of the lowest form on the faces ends in another form, 0.67 eV below the clean parted cell in r²SCAN. The guest's energies there count from that host. If it takes that form only once the guest has gone, they're too high by as much.", "So its faces are metastable, and the value of a guest that disturbs them is unsure by up to about 0.7 eV."]}}, "structure": {"about": "The lowest form at the boundary, relaxed in r²SCAN, in Å, from the guest outwards. The boundary is normal to z.", "cell": [[8.1, 0.0, 0.0], [4.05, 7.015, 0.0], [0.0, 0.0, 27.127]], "atoms": "F 0.00 0.00 0.00; Al -1.78 -0.38 0.49; Al 0.47 -1.33 -1.30; Ni 0.74 1.09 1.72; Ni -1.65 -0.22 -2.25; Al 0.57 -1.36 2.40; Al 2.80 -0.28 0.54; Al -1.56 2.15 -1.37; Ni -1.55 -2.62 -0.73; Al 0.43 0.95 -3.03; Ni 2.52 -0.28 -2.19; Ni -1.44 -0.18 3.05; Ni -1.44 -2.56 1.72; Al -1.42 2.14 2.29; Al 0.54 3.43 0.51; Ni 2.72 2.20 0.55; Al 2.42 2.06 -1.62; Ni 2.52 -2.51 -0.71; Ni 0.42 3.31 -2.17; Ni 2.60 -2.50 1.71; Ni 0.44 -1.36 -3.77; Al -3.56 -1.40 -1.39; Ni 2.60 -0.23 3.16; Al 0.55 0.96 4.08; Al -1.58 -2.56 -3.08; Al 2.61 2.16 2.74; Al -3.47 -1.37 2.42; Ni 0.53 3.33 3.16; Ni -1.57 2.11 -3.84; Al 2.47 -2.56 -3.07; Ni 4.57 0.99 -0.73; Al -1.57 -0.22 -4.68; Al -1.46 -2.52 4.10; Ni 4.63 1.01 1.73; Ni 0.56 -1.37 4.88; Ni 2.45 2.11 -3.96; Al 2.46 -0.22 -4.67; Al -3.47 0.96 4.10; Al 2.59 -2.54 4.09; Ni -1.46 2.14 4.82; Ni -3.61 -1.39 -3.88; Al 4.49 0.97 -3.09; Ni 0.45 0.95 -5.52; Al 0.44 3.29 -4.67; Al -1.47 -0.20 5.65; Al 4.72 3.41 0.52; Ni 4.52 3.33 -2.11; Ni 2.57 2.13 5.05; Ni -3.51 -1.37 4.90; Al 2.57 -0.21 5.68; Ni -1.58 -2.56 -5.52; Al 0.46 -1.39 -6.30; Ni 4.68 3.32 3.13; Ni 2.49 -2.55 -5.51; Al 0.54 3.30 5.68; Ni 0.54 0.96 6.54; Al -1.57 2.12 -6.32; Al 2.48 2.12 -6.36; Ni -1.49 -2.55 6.53; Ni 4.50 0.96 -5.52; Al 4.50 3.30 -4.65; Ni -1.56 -0.21 -7.12; Al -3.59 -1.38 -6.34; Ni 2.57 -2.54 6.54; Al 0.53 -1.37 7.34; Ni 2.48 -0.22 -7.13; Al -1.49 2.13 7.32; Ni 0.46 3.30 -7.13; Al 4.61 3.30 5.67; Ni 4.59 0.96 6.54; Al 0.47 0.95 -7.98; Al 2.56 2.13 7.41; Ni -1.49 -0.20 8.11; Al -3.51 -1.37 7.35; Al -1.55 -2.55 -7.98; Ni 2.56 -0.22 8.15; Al 2.49 -2.55 -7.97; Ni 0.52 3.31 8.14; Ni 0.47 -1.38 -8.79; Ni 4.52 3.30 -7.11; Al 0.52 0.96 8.99; Ni -1.55 2.13 -8.79; Al 4.52 0.96 -7.98; Ni 2.49 2.12 -8.81; Al -1.50 -2.54 8.99; Ni -3.58 -1.38 -8.79; Al -1.55 -0.22 -9.55; Al 2.55 -2.55 9.00; Al 2.50 -0.22 -9.55; Ni 4.60 3.31 8.13; Ni 0.52 -1.38 9.81; Al 0.48 3.30 -9.55; Al 4.58 0.96 9.00; Ni -1.51 2.13 9.81; Ni 2.54 2.13 9.84; Ni -3.53 -1.38 9.81; Ni 0.48 0.95 -10.48; Al -1.52 -0.21 10.56; Al 2.53 -0.21 10.57; Ni -1.54 -2.55 -10.49; Al 4.53 3.29 -9.55; Al 0.51 3.30 10.57; Ni 2.51 -2.55 -10.49; Al 0.49 -1.38 -11.30; Ni 4.53 0.95 -10.49; Ni 0.49 0.96 11.50; Al -1.54 2.12 -11.30; Al 2.51 2.12 -11.30; Ni -1.53 -2.55 11.50; Al -3.56 -1.38 -11.30; Al 4.56 3.30 10.57; Ni -1.54 -0.21 -11.87; Ni 2.52 -2.55 11.51; Ni 2.51 -0.21 -11.87; Ni 0.49 3.29 -11.87; Al 0.49 -1.38 12.31; Ni 4.55 0.96 11.51; Al -1.54 2.12 12.31; Al 2.51 2.12 12.31; Al -3.56 -1.38 12.31; Ni -1.54 -0.21 12.89; Al 0.49 0.95 -13.05; Ni 4.54 3.29 -11.87; Ni 2.51 -0.21 12.89; Ni 0.49 3.29 12.89; Al -1.54 -2.55 -13.05; Al 2.51 -2.55 -13.05; Al 4.54 0.95 -13.05; Ni 4.54 3.29 12.89"}, "run_times": ["relaxations with the learned potential PET-MAD, which propose the guest's sites, 4 runs (128 atoms): 122 to 339 s each on 16 vCPUs (AMD EPYC, Intel Xeon).", "r²SCAN relaxation, 26 runs (128 to 129 atoms): 137 to 691 s each on 8 vCPUs (AMD EPYC, Intel Xeon).", "r²SCAN single point, with a search for lower electronic states, in the DFT code, 5 runs (128 to 129 atoms): 37 to 67 s each on one H100.", "r²SCAN single point, with a search for lower electronic states, in the DFT code, 2 runs (128 to 129 atoms): 38 to 59 s each on one H200.", "PBEsol stresses of the perfect crystal, for its lattice, in the DFT code (2 atoms): 5 s on 16 vCPUs (AMD EPYC).", "PBEsol single point, with a search for lower electronic states, in the DFT code, 4 runs (128 to 129 atoms): 22 to 28 s each on one H200.", "RPBE stresses of the perfect crystal, for its lattice, in the DFT code (2 atoms): 7 s on 16 vCPUs (AMD EPYC).", "RPBE single point, with a search for lower electronic states, in the DFT code, 5 runs (128 to 129 atoms): 22 to 39 s each on one H100.", "r²SCAN single point, with a search for lower electronic states, in the DFT code, 5 runs (128 to 129 atoms): 448 to 946 s each on 16 vCPUs (AMD EPYC, Intel Xeon).", "PBEsol single point, with a search for lower electronic states, in the DFT code, 3 runs (128 to 129 atoms): 23 to 36 s each on one H100.", "RPBE single point, with a search for lower electronic states, in the DFT code, 2 runs (128 atoms): 21 to 33 s each on one H200."]}